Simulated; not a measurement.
{"formula": "Hg3VS2F6", "space_group": "C2/m", "property": "electric field gradients and quadrupole couplings", "method": {"name": "r²SCAN+U+rVV10 (U = 1 eV on V)", "program": "dft", "known_error": "These runs use the DFT code's usual PAW data, as the ground state did."}, "notes": ["The gradients are for atoms at rest. Vzz is the tensor's principal value of largest size. A coupling is the size of eQVzz/h, for the isotope's tabulated quadrupole moment Q (Stone, IAEA, INDC(NDS)-0833, 2021). A site's number counts its element's sites in the structure's order.", "Spin–orbit coupling is left out, which can move the gradients at and beside Hg. In our tests it moved some heavy elements' by next to nothing, and Bi's in Bi₂Se₃ by over half.", "The gradients are those of the magnetic state, whose order, uneven filling of the orbitals or slight distortion can give a site a gradient or an asymmetry that the structure's symmetry forbids. Where it makes a site's atoms differ, the largest is given. An NQR line leaves out the hyperfine field of that order, which would split it.", "The remaining notes are on the crystal's structure and ground state.", "In our tests on five chlorides and bromides, the gap in r²SCAN with a U was up to 1.5 eV too narrow. We have tested no fluoride, whose gap may be several eV too narrow.", "r²SCAN+U+rVV10 can choose the wrong magnetic order, or give one to a crystal that really has none.", "A U can give moments to a compound with one d electron that really has none, as it does the metal SrVO₃, and VO₂, whose ions really pair.", "With a U, an order of the d orbitals can distort a crystal far more than it really does."], "caution": "The crystal's structure or ground state is in some doubt; see the notes after the results.", "values": {"sites": {"Hg1": {"Vzz_1e21_V_per_m2": -53.5, "asymmetry": 0.18, "Vzz_axis": "towards a neighbouring S", "isotope": "201Hg", "quadrupole_coupling_size_MHz": 500, "highest_NQR_line_MHz": 251}, "Hg2": {"Vzz_1e21_V_per_m2": -62.2, "asymmetry": 0.22, "Vzz_axis": "towards a neighbouring S", "isotope": "201Hg", "quadrupole_coupling_size_MHz": 582, "highest_NQR_line_MHz": 293}, "V": {"Vzz_1e21_V_per_m2": 7.43, "asymmetry": 0.04, "isotope": "51V", "quadrupole_coupling_size_MHz": 9.34, "highest_NQR_line_MHz": 2.0}, "S": {"Vzz_1e21_V_per_m2": -7.47, "asymmetry": 0.13, "isotope": "33S", "quadrupole_coupling_size_MHz": 12.5, "highest_NQR_line_MHz": 6.28}, "F1": {"Vzz_1e21_V_per_m2": 4.73, "asymmetry": 0.34}, "F2": {"Vzz_1e21_V_per_m2": 6.7, "asymmetry": 0.51}}}, "structure": {"cell": {"a": 12.668, "b": 7.447, "c": 4.634, "beta": 110.16}, "sites": [["Hg", "2a", 0, 0, 0], ["Hg", "4f", 0.25, 0.25, 0.5], ["V", "2b", 0, 0.5, 0], ["S", "4i", 0.1364, 0, 0.5131], ["F", "4i", 0.4136, 0, 0.6006], ["F", "8j", 0.0937, 0.3184, 0.9389]], "relaxed_in": "r²SCAN+U+rVV10 (U = 1 eV on V)", "starting_structure": "a calculated one, made by putting other elements into a structure from the Materials Project or the Crystallography Open Database and relaxing it with the learned potential PET-OMat"}, "ground_state": {"method": "r²SCAN+U+rVV10", "program": "dft", "energy_above_hull_meV_per_atom": 0, "magnetic_order": "ferromagnetic", "kind_of_order_is_decided_in_this_method": false}, "notes_on_the_results": {"notes": ["We haven't compared a gradient at Hg1 and Hg2 with measurement, so the known error doesn't cover it.", "The remaining notes are on the crystal's structure and ground state.", "The crystal's relaxation moved far from the starting structure.", "The crystal's relaxation began in space group R-3m with 12 atoms in the primitive cell, and didn't keep that symmetry.", "The magnetic order is undecided, since the lowest states are too close to rank with confidence.", "The electrons with a U may settle in several states, and this is the lowest that a search found in this cell."]}, "run_times": {"this_property": ["r²SCAN+U+rVV10 single point with electric field gradients (12 atoms, 192 k-points, spin-polarised): 2.6 min on 4 vCPUs (Intel Xeon)."]}}